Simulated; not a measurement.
{"property": "migration barrier, by several methods", "host": "Si2N2O", "host_structure": "orthorhombic", "defect": "interstitial Fe", "charge": 0, "unpaired_electrons": 2, "definition": "The highest point of the lowest path that was found on which the guest can travel without end in at least one direction, counted from the defect's lowest form (a form is a relaxed local minimum), at a fixed charge and spin. As for diffusion in equilibrium, the path needn't pass through that form, though a guest that starts there has to get out of it first. The guest may take a host atom's site while that atom stays beside it (within 3.3 Å for the lowest form, unless the path has a lower one, and about 4.7 Å on the way, or 0.3 Å more in the larger cell). It leaves out the energy to form the defect, and any trapping at others. That path is r²SCAN's, for travel along [0 0 1]. A rough first look in r²SCAN tried the charges +3, +2, +1 and 0. This one was taken as the lowest of those over part of the gap. It needn't be the stable one at a given Fermi level.", "in_every_method": "The structures are r²SCAN's, in fixed supercells on the host's r²SCAN lattice, and the other methods' values are at those. A method shares the doubts of those that it builds on. There is no zero-point, thermal or spin–orbit term, and the two functionals have no added dispersion term. The number of unpaired electrons is held.", "check_against_measurements": "The only measured barriers of interstitials in oxides were of H, Li and He in TiO₂, SnO₂ and In₂O₃. The methods agreed far better with each other than with those. The search can miss a lower form or path, which no later method would mend, and a measured barrier can include trapping or be along a harder direction.", "methods": [{"method": "r²SCAN", "program": "dft", "how": "Plane-wave PAW DFT, on the host's r²SCAN lattice, with the supercell fixed and all atoms free. Forms were relaxed from many starts and joined by climbing-image elastic bands, in r²SCAN at 420 eV, in 80 sites with one mean-value k-point. The search then went on from its low forms and hops in 240 sites with the Γ point. In all it took 149 relaxations and 113 bands in r²SCAN. r²SCAN's barrier is from single points on the deciding structures, at 520 eV with one mean-value k-point. Those runs were made earlier, and aren't among the times below.", "known_error": "It missed 5 measured barriers in oxides by 0.42 eV on average (at worst 1.16 too low).", "barrier_eV": 0.48}, {"method": "HSE06", "program": "dft", "how": "r²SCAN's value, plus the change from r²SCAN to HSE06 in self-consistent single points, in 80 sites at 520 eV with one mean-value k-point.", "known_error": "It missed 5 measured barriers in oxides by 0.44 eV on average (at worst 1.17 too low).", "barrier_eV": 0.54}, {"method": "RPA+ on r²SCAN's orbitals", "program": "dft", "how": "r²SCAN's value, plus the change from r²SCAN to exact exchange with random-phase correlation and a local short-range correction, evaluated once on r²SCAN's orbitals. That is for the whole cell of 80 sites at 500 eV, without the cores' correlation, at the one k-point (½, ½, 0).", "known_error": "It missed 5 measured barriers in oxides by 0.47 eV on average (at worst 1.16 too low). Another k-point moved its change by up to 0.24 eV in a test with a small gap, and by 0.03 or less in four others.", "barrier_eV": 0.46, "each_run_with_its_scf": ["13.8 minutes on 32 vCPUs, with 20 GiB", "11.9 minutes on 32 vCPUs, with 20 GiB"]}, {"method": "RPA+ on HSE06's orbitals", "program": "dft", "how": "HSE06's value, plus the change from HSE06 to exact exchange with random-phase correlation and a local short-range correction, evaluated once on HSE06's orbitals. That is for the whole cell of 80 sites at 500 eV, without the cores' correlation, at the one k-point (½, ½, 0).", "known_error": "It missed 5 measured barriers in oxides by 0.47 eV on average (at worst 1.16 too low). Other k-points moved its change by up to 0.05 eV in five hops in Si and Ge.", "barrier_eV": 0.48, "each_run_with_its_scf": ["18.9 minutes on 32 vCPUs, with 30 GiB", "17.1 minutes on 32 vCPUs, with 30 GiB"]}, {"method": "CCSD(T) embedded in RPA+", "program": "dft", "how": "The value in RPA+ on HSE06's orbitals, plus the change when coupled cluster with singles, doubles and perturbative triples replaces it for 64 electrons on and around 1 Fe, 3 N, 3 O and 4 Si, in the same cell and at the same k-point. It keeps about 8 to 11 virtual natural orbitals for each occupied one, with an MP2 correction for more. The rest of the crystal stays in RPA+.", "known_error": "It missed 5 measured barriers in oxides by 0.46 eV on average (at worst 1.13 too low). A larger region or more virtual orbitals moved it by up to 0.03 eV in five simple closed-shell hops.", "barrier_eV": 0.47, "each_run_with_its_scf_and_rpa": ["73.1 minutes on 60 vCPUs, with 91 GiB", "79.6 minutes on 60 vCPUs, with 92 GiB"]}], "warnings_in_those_runs": {"correlation_precision": "With these settings, the correlated method runs partly below double precision."}, "structures": {"about": "r²SCAN's places in the smaller cell, in Å, of the atoms near the change, at the minimum and then at the saddle, where like atoms are paired by nearness. The saddle needn't lie beside the minimum, so the arrows needn't show a single hop, and an atom's periodic image may be nearer to the guest than the place that is shown. A star marks CCSD(T)'s region.", "unit_cell_ang": [[8.884, 0.0, 0.0], [0.0, 5.501, 0.0], [0.0, 0.0, 4.856]], "supercell_ang": [[8.884, -5.501, 0.0], [8.884, 5.501, 0.0], [0.0, -5.501, 9.712]], "atoms": ["Fe* 0.00 0.00 0.00 → 0.46 0.90 -0.89", "N* -1.86 -0.52 -0.86 → -1.84 -0.51 -0.87", "N* 1.87 -0.52 -0.86 → 2.00 -0.62 -0.79", "O* 0.00 0.01 2.13 → 0.02 -0.06 2.10", "O* 0.00 3.08 -0.34 → -0.01 3.04 -0.35", "Si* 1.57 -0.39 -2.56 → 1.51 -0.31 -2.49", "N* 2.51 2.21 -0.85 → 2.49 2.17 -0.83", "O* 0.00 -0.04 -2.83 → -0.07 -0.08 -3.03", "Si* -1.39 -2.07 -0.05 → -1.54 -2.05 -0.11", "Si* 1.40 -2.08 -0.05 → 1.59 -2.12 -0.06", "Si* 2.89 0.69 -0.11 → 2.90 0.65 -0.06", "Si -1.58 -0.42 2.34 → -1.55 -0.39 2.33", "Si 1.59 -0.42 2.34 → 1.58 -0.43 2.35", "Si 1.58 3.45 -0.10 → 1.58 3.43 -0.08", "O 0.01 -2.93 -0.37 → 0.02 -2.44 -0.33", "Si -2.89 0.69 -0.11 → -2.85 0.69 -0.11", "Si -1.57 -0.39 -2.56 → -1.61 -0.39 -2.59", "N -2.49 0.83 1.56 → -2.47 0.85 1.56", "N 2.50 0.83 1.56 → 2.53 0.81 1.62", "N -1.91 -1.94 1.61 → -1.94 -1.89 1.56", "N 1.92 -1.94 1.61 → 1.93 -1.95 1.62", "N 2.52 0.84 -3.28 → 2.57 0.81 -3.29", "Si 2.89 2.36 -2.53 → 2.85 2.31 -2.52", "N -2.51 2.21 -0.85 → -2.54 2.22 -0.86"]}, "run_times": ["r²SCAN single point, in the DFT code, 2 runs (81 atoms): 15 to 17 s each on 16 vCPUs (AMD EPYC).", "HSE06 single point, in the DFT code, 2 runs (81 atoms): 83 to 109 s each on 16 vCPUs (AMD EPYC).", "RPA+ single point on r²SCAN's orbitals, in the DFT code, 2 runs (81 atoms): 717 to 830 s each on 32 vCPUs (AMD EPYC).", "RPA+ single point on HSE06's orbitals, in the DFT code, 2 runs (81 atoms): 1,030 to 1,134 s each on 32 vCPUs (AMD EPYC).", "CCSD(T) within RPA+ single point on HSE06's orbitals, in the DFT code, 2 runs (81 atoms): 4,385 to 4,777 s each on 60 vCPUs (Intel Xeon)."]}